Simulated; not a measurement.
{"formula": "BaLa2O4", "space_group": "Cmcm", "property": "relaxed structure and formation energy", "method": {"name": "r²SCAN", "program": "dft", "known_error": "On oxides and halides in our tests, it missed measured formation enthalpies by 0.07 eV per atom and volumes by 1% on average. Its competing phases and elements may have used any of our builds. Put on one zero, their energies agreed within 0.13 meV per atom in nine of ten, but about one magnetic run in fifty ended in another state."}, "notes": ["A learned potential took the relaxation's first steps, and DFT finished it. No distortion of lower symmetry was looked for, except any that an order of spins or orbitals brings, so the crystal may be unstable against one.", "The hull is built from a list of measured and predicted phases of these elements, in the same method. Most of those were relaxed by a learned potential and then loosely by DFT, which in a few left the potential's cell as it was.", "A label such as O1 counts that element's sites, in the structure's order.", "The formation energy is relative to bcc Ba, double hcp La and O₂ molecules.", "The relaxed crystal is itself among the listed phases, one from the Materials Project.", "The gap in r²SCAN is typically 20 to 30% too narrow, by our tests."], "structure": {"cell": {"a": 3.632, "b": 12.032, "c": 11.789}, "sites": [["Ba", "4c", 0, 0.1131, 0.25], ["La", "8f", 0, 0.3674, 0.0729], ["O", "4a", 0, 0, 0], ["O", "4c", 0, 0.4585, 0.25], ["O", "8f", 0, 0.2628, 0.6053]], "relaxed_in": "r²SCAN", "before_relaxation": {"source": "a calculated one from the Alexandria database", "space_group": "Cmcm", "cell": {"a": 3.657, "b": 12.089, "c": 11.848}, "sites": [["Ba", "4c", 0, 0.1116, 0.25], ["La", "8f", 0, 0.3669, 0.0724], ["O", "4a", 0, 0, 0], ["O", "4c", 0, 0.4555, 0.25], ["O", "8f", 0, 0.2621, 0.6046]]}}, "values": {"formation_energy_eV_per_atom": -3.392, "energy_above_hull_meV_per_atom": 40, "cohesive_energy_eV_per_atom": 6.43, "band_gap_eV": 3.06, "gap_is_direct": false, "least_direct_gap_eV": 3.13, "density_g_per_cm3": 6.18, "volume_Å3_per_atom": 18.4, "magnetic_order": "none", "dimensions_of_bonding": 3, "is_polar": false, "nearest_neighbours_Å": {"La–O": 2.36, "Ba–O": 2.6}, "neighbours": {"Ba": "8 O (2 at 2.60, 4 at 2.90 and 2 at 3.25 Å)", "La": "6 O at 2.36 to 2.57 Å [LaO₆ octahedron, angles 79 to 99°]", "O1": "4 La at 2.57 Å and 2 Ba at 3.25 Å", "O2": "2 La at 2.36 Å (125° apart) and 2 Ba at 2.60 Å", "O3": "3 La (2 at 2.43 and 1 at 2.45 Å) and 2 Ba at 2.90 Å"}, "shortest_distances_of_other_pairs_Å": {"La–La": 3.62, "Ba–Ba": 3.63, "Ba–La": 3.7}, "lowest_mixture_of_other_formulas": [{"formula": "La2O3", "space_group": "P-3m1", "share_of_atoms": 0.714, "formation_energy_eV_per_atom": -3.683, "structure_is_from": "the Materials Project"}, {"formula": "BaO", "space_group": "Fm-3m", "share_of_atoms": 0.286, "formation_energy_eV_per_atom": -2.759, "structure_is_from": "the Materials Project"}], "energy_above_that_mixture_meV_per_atom": 26}, "notes_on_the_results": {"notes": ["Through its 8 O, Ba shares faces with 2 Ba, edges with 10 La, and corners with 2 Ba and 4 La. Through its 6 O, La shares edges with 5 Ba and 5 La, and corners with 2 Ba and 3 La (La–O–La 125 to 180°).", "The crystal lies 40 meV per atom above another structure of this formula, one from the Materials Project in space group Pnma. That structure has a formation energy of −3.432 eV per atom and 17.9 Å³ per atom, and is listed with 28 atoms in its primitive cell. On its own mesh of k-points, that structure's gap is 3.6 eV in r²SCAN. The Materials Project or the COD lists a sample in that space group.", "No moments survive from a start with parallel spins.", "The band gap is indirect, from Γ to the zone-boundary point k = (0, 1, 0). The least direct gap lies at the zone-boundary point k = (0, 1, 0). Here k is in the reciprocal axes of the conventional cell."]}, "run_times": {"relaxation_and_ground_state": ["The learned potential PET-MAD, first guess at the structure, which DFT may not use (14 atoms): 14 s on 4 vCPUs (AMD EPYC).", "r²SCAN single point, 2 runs (14 atoms): 18 s (48 k-points, spin-polarised) and 27 s (180 k-points) on 4 vCPUs (AMD EPYC).", "r²SCAN relaxation (14 atoms, 48 k-points, 5 steps): 17 s on 4 vCPUs (AMD EPYC).", "r²SCAN single point with band energies, 2 runs (14 atoms, 48 k-points): 16 s (bands at 8 k-points) and 31 s (bands at 50 k-points) on 4 vCPUs (AMD EPYC).", "Together these used 8.2 vCPU-minutes."]}}